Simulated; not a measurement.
{"formula": "RbGe3As3", "space_group": "Pnma", "property": "point defect", "of": {"defect": "N on As's site", "site": ["As", "4c", 0.1156, 0.25, 0.4164]}, "method": {"name": "r²SCAN+rVV10 supercell at one k-point, searched from several starting structures in PBEsol, corrected for its size, and set against HSE06's band edges", "program": "VASP 6.6.1, with our DFT code for the band edges and the permittivity, and pydefect 0.10.1 for the correction"}, "notes": ["Charges from +2 to −2 were calculated, in a supercell of 84 atoms whose images lie 10.0 Å apart. There, at one mean-value k-point, away from Γ, VASP relaxed 20 defect structures with PBEsol, and then, with r²SCAN+rVV10, the best at each charge that the defect held. A relaxation stops, often at its first step in the second functional, once it is predicted to gain under 4 meV more in the first or 8 meV in the second, and that gain is counted. One that runs out of steps may have up to 50 meV left. The size correction (after Kumagai and Oba) uses a static permittivity of 9.3 to 14.5 by axis. Of three sites it is on the one that is lowest at a charge of 0, by 0.11 and 0.14 eV in PBEsol. Its other charges were started only there, and on another site its levels may differ.", "N₂ is taken as no richer than at 1000 K and 1 bar, and all else is at 0 K.", "An electron that might trap itself beside it wasn't sought. Only the nearest neighbours are listed, so longer bonds may be left out."], "caution": "Some of these results are doubtful; see the notes after them.", "values": {"host_band_gap_eV": 1.22, "stable_charges": [0], "transition_levels": [], "formation_energy_with_fermi_level_at_valence_band_top_eV": {"0": 1.74, "-2": 4.38}, "formation_energy_with_fermi_level_in_mid_gap_eV": 1.74, "growth_for_these_energies": {"favours_the_defect": "most", "chemical_potentials_from_elements_at_0_K_eV": {"N": -1.03, "As": -0.16}, "in_equilibrium_with": ["elemental Ge", "N₂ gas at 1000 K and 1 bar", "solid Rb₂Ge₃As₃ (structure by analogy)"]}}, "structure": {"cell": {"a": 9.999, "b": 3.823, "c": 19.118}, "sites": [["Rb", "4c", 0.2265, 0.25, 0.0424], ["Ge", "4c", 0.0181, 0.25, 0.6336], ["Ge", "4c", 0.311, 0.25, 0.342], ["Ge", "4c", 0.4117, 0.25, 0.7446], ["As", "4c", 0.0409, 0.25, 0.8663], ["As", "4c", 0.1156, 0.25, 0.4164], ["As", "4c", 0.2406, 0.25, 0.2209]], "relaxed_in": "r²SCAN+rVV10", "starting_structure": "a calculated one from the Materials Project"}, "ground_state": {"method": "r²SCAN+rVV10", "program": "our DFT code", "energy_above_hull_meV_per_atom": 0, "magnetic_order": "none"}, "notes_on_the_results": {"notes": ["Aligned by the mean electrostatic potential, HSE06's valence-band top lies 0.09 eV below r²SCAN+rVV10's, and its conduction-band bottom 0.19 eV above r²SCAN+rVV10's, whose gap is 0.94 eV with the supercell's settings. Unless it is said below, a deep level stays put while those edges move, so its depth changes by that edge's shift.", "The defect is neutral at every Fermi level, with no level in the gap. No negative state was found to be stable in the gap (though the crossing (0/−2) lies only 0.10 eV inside the conduction band).", "At a charge of 0, it has 3 Ge at 1.89 to 2.03 Å, where As had 3 Ge at 2.42 to 2.52 Å, and lies 0.5 Å off the site.", "At a charge of −2 it or the atoms near it can rearrange, but the best such structure that was found misses being stable by 0.20 eV where it comes nearest: it has 3 Ge at 1.93 to 1.99 Å, where As had 3 Ge at 2.42 to 2.52 Å, and lies 0.6 Å off the site, and one Ge atom has moved 0.7 Å towards the defect's site.", "With the Fermi level at the valence-band top, the formation energy is 3.85 eV at a charge of +2 and 3.90 eV at +1. By these runs those charges are never stable, and in a larger cell the defect may not keep them.", "The remaining notes are on the crystal's structure and ground state.", "At its size, the gap in r²SCAN+rVV10 is typically 20 to 40% too narrow, by our tests, and can be under half the real one."], "on_the_method": {"known_error": "This sort of defect wasn't checked systematically, but donors' levels deeper than 0.1 eV were 0.4 eV from measured ones on average, and anion vacancies' 0.6 eV; formation energies were 0.5 eV off for Schottky and Frenkel pairs, nearly all in halides, and a like calculation of neutral oxygen vacancies was 0.8 eV off."}}, "run_times": {"this_property": ["Our DFT code, r²SCAN single point (28 atoms, 12 k-points): 31 s on 4 vCPUs (Intel Xeon Platinum 8488C).", "Our DFT code, r²SCAN single point (28 atoms, 72 k-points): 12 s on 16 vCPUs (AMD EPYC).", "Our DFT code, r²SCAN single point with band energies, 2 runs (28 atoms): 16 s (32 k-points, bands at 4 k-points) and 25 s (12 k-points, bands at 46 k-points) on 16 vCPUs (AMD EPYC).", "Our DFT code, r²SCAN single point with band energies, 2 runs (28 atoms, 12 k-points): 27 s (bands at 15 k-points) and 34 s (bands at 7 k-points) on 4 vCPUs (Intel Xeon 6975P-C).", "Our DFT code, HSE06 single point with band energies (28 atoms, 18 k-points, bands at 4 k-points): 6.1 min on 32 vCPUs (AMD EPYC).", "Our DFT code, r²SCAN DFPT Γ-point phonons, permittivity and Born charges with their ground state (28 atoms, 32 k-points, 216-point k-mesh for the density and further k-points of its own for the field's response): 5.0 min on 32 vCPUs (AMD EPYC).", "pydefect, finite-size charge corrections, 17 runs: 3 s each on 4 vCPUs, summing to 51 s.", "Its runs, timed or not, include those on the perfect crystal, and any on an element, but not those behind its hull of competing phases."]}}